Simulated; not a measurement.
{"step": "RhI2* → RhI* + I*", "face": "MnP-type RhSi(011)", "about": "Part of a network of reactions for the thermal atomic layer deposition of RhSi on itself. The slab was cut from the crystal at rev-vdW-DF2's lattice (a = 5.570, b = 3.107, c = 6.393 Å), and is 7.0 Å thick, with its lowest 50% of atoms held and Si outermost. In rev-vdW-DF2 it had the lowest surface energy of 38 endings of 9 low-index faces that aren't polar, each in its smallest cell, at chemical potentials midway between those of the film's equilibria with its two neighbouring solids. In rev-vdW-DF2's tests of this slab with Cl, CO and an adatom, a finer k-mesh than the energies' moved an energy of adsorption by up to 0.02 eV (1.2%), and more held layers by 0.05 eV (3.8%), where the percentages are of those energies' mean size. The film is taken to be this form of the crystal, though it may grow in another, or be amorphous.", "method": "Plane-wave PAW DFT in our DFT code. rev-vdW-DF2 made the structures and vibrations, from starts that learned potentials proposed, and r²SCAN+rVV10, optB88-vdW and RPBE are single points on those structures. optB88-vdW is close kin to rev-vdW-DF2, so their agreement shows little, and RPBE has no dispersion, so it binds large fragments too weakly. A star marks what is adsorbed. Each fragment is alone in its cell on a clean face, where a film that grows is crowded and rough. Energies are electronic, with no zero-point energy unless they say so. The slab is Rh48Si48, with its lowest 48 atoms held, in a cell of 1.58 nm² by 22.5 Å, with a dipole correction. Its k-mesh is 2×2 shifted for structures and 2×2 shifted for energies, which are extrapolated from a Gaussian smearing of 0.2 eV. Each energy had a search for lower electronic states. rev-vdW-DF2's also tested for a magnet, and the other methods have spin only where it found one. Wavenumbers are with the slab held still, so by the reduced mass the stretch of a bond to one of its atoms is too low, by up to about half where that atom is much the lighter. Reactants and products are each at their lowest found, and apart, from runs that aren't among those timed here. Atoms count as bonded within 1.22 times the sum of their covalent radii plus 0.1 Å, and hollows of different stacking aren't told apart.", "search": "The learned potential PET-MAD began 18 scans and 40 guesses with the bonds half made, and refined the lowest, which it also tried at 24 other places. Another learned potential climbed from 32 copies of the lowest tops. DFT tried 4 of the lowest paths, and a lower one may exist. Moves between sites and conformers are taken to be faster than the step. One calculator jumped between all these structures, which is the likely cause of any warning on its trajectory's energy.", "known_errors": ["Against 15 barriers of small molecules on Ru, Rh, Ir and NiAl, derived from measurements (three are those of functionals that match molecular beams, one of them RPBE), the mean absolute error was 0.41 eV (46% of the mean size) in rev-vdW-DF2, 0.50 (55%) in r²SCAN+rVV10, 0.35 (39%) in optB88-vdW and 0.16 (18%) in RPBE. On average rev-vdW-DF2 put the 7 from the gas 0.56 eV (77%) too low, the 5 splittings on the surface 0.29 eV (31%) too low and the 3 recombinations 0.28 eV (22%) too high. In rev-vdW-DF2, 29 differences between them of over 0.2 eV (0.87 on average) were 58% off, and 86% had the right sign. So rev-vdW-DF2 missed our pass mark (0.2 eV and 25%, with differences under 50% off and 85% right in sign). RPBE met it. Trends between faces are barely tested. No measured case had a halogen, a precursor or a large ligand, or was on Mo or a silicide.", "In all 26 whole reactions that were checked against tabulated enthalpies (of metal halides, carbonyls and RuO₄), all four methods put the way from the gaseous precursor to the film too far uphill, by a mean 1.6 to 1.9 eV a molecule (47% to 57% of the mean size). Their spread doesn't show this error, and how it's shared among the steps is unknown.", "A random 162 steps were searched again on PET-MAD alone, about three times as hard and from another seed. In rev-vdW-DF2 its top was over 0.1 eV lower (about 14% of a typical barrier) in 24, and that much higher in 11. Only 10 of the lower ones were converged saddles that lead to the products, and those were at most 0.5 eV lower.", "As a test of the program alone, VASP made r²SCAN+rVV10 single points on the same structures for 1099 steps of smaller fragments without spin. Its barriers differed from our DFT code's by a mean 0.004 eV (0.6% of their mean size), and by at most 0.03."], "outcome": "The top is a saddle that was converged on DFT's forces, with a negative curvature along its mode. DFT relaxations from its two sides gave the structures before and after it. Those could stop at 0.05 eV/Å, so either may be a shelf and no true minimum.", "top_above_the_reactants_eV": {"rev-vdW-DF2": 0.39, "r²SCAN+rVV10": 0.39, "optB88-vdW": 0.32, "RPBE": 0.21, "range": "0.18 eV, 55% of their mean size (0.07 eV without RPBE)"}, "reaction_energy_eV": {"rev-vdW-DF2": 0.29, "r²SCAN+rVV10": 0.34, "optB88-vdW": 0.28, "RPBE": 0.26, "range": "0.08 eV, 27% of their mean size (0.06 eV without RPBE)", "signs": "agree"}, "rates": {"about": "By transition-state theory, at kT/h over the highest in free energy of the top and the two sides, with no tunnelling, diffusion or count of equivalent paths. Where two fragments meet, a constant is per site, and is to be multiplied by both coverages. The adsorbate's atoms vibrate harmonically on a rigid slab, with imaginary modes and those under 50 cm⁻¹ raised to that, which understates the entropy of what is loosely bound.", "°C": [200, 300, 400], "forward": {"rev-vdW-DF2_zero_point_change_to_the_top_eV": -0.01, "rev-vdW-DF2_prefactor_over_the_top_at_300_°C_per_s": "2.1e+12", "log10_rate_constant_per_s": {"rev-vdW-DF2": [8.2, 9.0, 9.5], "r²SCAN+rVV10": [8.2, 9.0, 9.5], "optB88-vdW": [9.0, 9.6, 10.0], "RPBE": [10.2, 10.6, 10.8], "range": [2.0, 1.6, 1.3], "range_without_RPBE": [0.8, 0.6, 0.5]}}, "backward": {"rev-vdW-DF2_zero_point_change_to_the_top_eV": 0.0, "rev-vdW-DF2_prefactor_over_the_top_at_300_°C_per_s": "1.7e+12", "log10_rate_constant_per_s": {"rev-vdW-DF2": [11.3, 11.4, 11.6], "r²SCAN+rVV10": [11.7, 11.8, 11.9], "optB88-vdW": [11.8, 11.9, 12.0], "RPBE": [12.8, 12.7, 12.7], "range": [1.5, 1.3, 1.1], "range_without_RPBE": [0.5, 0.5, 0.4]}}}, "in_rev-vdW-DF2": {"apart": {"RhI2*": "Rh to 4 Rh and 2 Si; I to 1 Rh (×2)", "RhI*": "Rh to 4 Rh and 2 Si; I to 1 Rh", "I*": "I to 2 Rh and 1 Si"}, "along_the_path": {"before": {"eV_against_the_top_on_the_structures_mesh": -0.38, "parting_Rh1–I3_Å": 2.64, "bonded": "Rh to 4 Rh and 2 Si; I to 1 Rh (×2)"}, "top": {"eV_against_the_top_on_the_structures_mesh": 0.0, "parting_Rh1–I3_Å": 3.63, "bonded": "Rh to 4 Rh and 2 Si; I to 1 Rh; I to 1 Si"}, "after": {"eV_against_the_top_on_the_structures_mesh": -0.08, "parting_Rh1–I3_Å": 4.71, "bonded": "Rh to 4 Rh and 2 Si; I to 1 Rh; I to 1 Si"}}, "at_the_top": {"bonds_to_the_slab_Å": {"Rh1–Si(s)": [2.21, 2.37], "Rh1–Rh(s)": [2.68, 2.79, 2.88, 2.96], "I2–Rh(s)": [3.0], "I3–Si(s)": [2.58]}, "own_bonds_Å": {"Rh1–I2": 2.6}, "bader_charge_e": -1.19, "bader_charges_e": {"Rh1": -0.57, "I2": -0.23, "I3": -0.38}, "work_function_eV": {"clean": 4.84, "with_it": 5.11}, "d_band_centre_of_the_bonded_atoms_when_clean_eV": -2.06, "largest_move_of_a_slab_atom_Å": 0.34, "wavenumbers_cm-1": "29i 29 34 49 92 115 153 160 228", "structure_Å": "Rh1 0.00 0.00 0.89; I2 0.28 2.10 2.41; I3 -2.96 -1.46 2.42; Si(s) -0.11 0.15 -1.46; Rh(s) -2.40 -0.14 -0.83; Rh(s) 1.96 1.28 -0.78; Rh(s) -0.70 2.37 -0.41; Rh(s) -0.40 -2.18 -0.61; Si(s) 1.82 -1.10 0.28; Si(s) -4.27 -1.37 0.20"}}, "notes": ["In RPBE the top lies below the reactants or the products, so the barrier is only the rise to the higher of those."], "run_times": ["a search for a fragment's poses with the learned potential PET-MAD (99 atoms): 462 s on 16 vCPUs (Intel Xeon).", "a search for a step's saddles with the learned potential PET-MAD (99 atoms): 405 s on 16 vCPUs (AMD EPYC).", "rev-vdW-DF2 search for a saddle and its ends in our DFT code, with the learned potential PET-MAD choosing the steps, 2 runs (99 atoms): 999 to 1,211 s each on 16 vCPUs (AMD EPYC, Intel Xeon).", "rev-vdW-DF2 relaxation of a slab in our DFT code (96 atoms): 34 s on 16 vCPUs (AMD EPYC).", "rev-vdW-DF2 single point on a slab in our DFT code, with a search for lower electronic states, 3 runs (96 to 99 atoms): 20 to 240 s each on 16 vCPUs (AMD EPYC).", "r²SCAN+rVV10 single point on a slab in our DFT code, with a search for lower electronic states, 2 runs (96 to 99 atoms): 98 to 611 s each on 16 vCPUs (AMD EPYC, Intel Xeon).", "optB88-vdW single point on a slab in our DFT code, with a search for lower electronic states, 2 runs (96 to 99 atoms): 34 s each on 16 vCPUs (AMD EPYC).", "RPBE single point on a slab in our DFT code, with a search for lower electronic states, 2 runs (96 to 99 atoms): 19 to 140 s each on 16 vCPUs (AMD EPYC, Intel Xeon).", "searches for saddles and their ends with a learned potential, and not DFT (99 atoms): 19 s on one shared H100.", "rev-vdW-DF2 force constants of an adsorbate by finite differences in our DFT code (99 atoms): 350 s on 16 vCPUs (AMD EPYC)."]}